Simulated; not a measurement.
{"series": "Ions by the loss of Me from MMe2(PH3), in the gas", "what_changes": "the central atom, M", "about": "These values are gathered from the members' own records, and the series may have further members that aren't given here. A pair of members is compared in the methods that have both. The methods disagree on it if two put it in opposite orders, each by more than any stated margin, and it's otherwise too close to tell if one is within that margin. Signs are counted likewise. A percentage is null where the mean size is within the margin. Agreement between methods doesn't show that they're right.", "quantities": [{"quantity": "the threshold at 0 K of dissociative attachment, with the electron on what is lost, in eV"}, {"quantity": "the threshold at 0 K of dissociative ionisation, in eV", "methods_and_checks": ["A threshold is the least energy that an electron has to bring for the parts at rest, with no barrier or resonance calculated, and a negative one means that the step gives out energy. Single points in PySCF, in a triple-zeta basis with diffuse functions (quadruple zeta for CCSD(T)), on ωB97X-D3(BJ) structures, with a shared spin–orbit shift and, unless the value is vertical, zero-point energy. A member may never have been made. Each ion has the lowest form that any start reached. Other isomers weren't searched for, and may lie lower. The check that follows covers only the members that are marked as within it. On 16 measured thresholds of dissociative ionisation (of halomethanes, three hydrides and three carbonyls), ωB97M-V is off by a mean of 0.25 eV (2.1%), which passes the limit of 3% that was set beforehand, as do its trends."], "members": [{"member": "e⁻ + ZnMe2(PH3) → ZnMe(PH3)⁺ + CH3 + 2 e⁻", "ωB97M-V": 8.47, "PBE0-D3(BJ)": 8.33, "r²SCAN-D4": 8.28, "B2GP-PLYP-D3(BJ)": 8.3, "CCSD(T)": 8.48}, {"member": "e⁻ + BMe2(PH3) → BMe(PH3)⁺ (rearranged) + CH3 + 2 e⁻", "note": "BMe(PH3)⁺ has 1 stretched or broken P–H bond (2.62 Å) and 1 new B–H contact at a bonding distance (1.19 Å). So this value isn't comparable with an intact ion's. BMe(PH3)⁺ keeps 1 imaginary mode, of up to 79i cm⁻¹, which pushing the atoms that way didn't remove.", "ωB97M-V": 9.63, "PBE0-D3(BJ)": 9.74, "r²SCAN-D4": 9.59, "B2GP-PLYP-D3(BJ)": 9.51, "CCSD(T)": 9.65}, {"member": "e⁻ + AlMe2(PH3) → AlMe(PH3)⁺ + CH3 + 2 e⁻", "ωB97M-V": 8.75, "PBE0-D3(BJ)": 8.78, "r²SCAN-D4": 8.73, "B2GP-PLYP-D3(BJ)": 8.66, "CCSD(T)": 8.83}, {"member": "e⁻ + GaMe2(PH3) → GaMe(PH3)⁺ + CH3 + 2 e⁻", "ωB97M-V": 8.49, "PBE0-D3(BJ)": 8.46, "r²SCAN-D4": 8.43, "B2GP-PLYP-D3(BJ)": 8.41, "CCSD(T)": 8.58}, {"member": "e⁻ + InMe2(PH3) → InMe(PH3)⁺ + CH3 + 2 e⁻", "ωB97M-V": 8.05, "PBE0-D3(BJ)": 7.91, "r²SCAN-D4": 7.83, "B2GP-PLYP-D3(BJ)": 7.86, "CCSD(T)": 8.04}], "agreement": {"margin": 0.05, "all methods": {"on_each_member's_sign": {"agree": 5, "disagree": 0}, "on_each_pair's_order": {"agree": 9, "disagree": 0, "too_close_to_tell": 1}}, "PBE0-D3(BJ) against ωB97M-V": {"on_each_member's_sign": {"agree": 5, "disagree": 0}, "on_each_pair's_order": {"agree": 9, "disagree": 0, "too_close_to_tell": 1}, "mean_difference": -0.034, "mean_absolute_difference_as_percent_of_the_mean_size": 1.0, "mean_absolute_difference_in_changes_between_members_as_percent_of_their_mean_size": 19.5}, "r²SCAN-D4 against ωB97M-V": {"on_each_member's_sign": {"agree": 5, "disagree": 0}, "on_each_pair's_order": {"agree": 9, "disagree": 0, "too_close_to_tell": 1}, "mean_difference": -0.106, "mean_absolute_difference_as_percent_of_the_mean_size": 1.2, "mean_absolute_difference_in_changes_between_members_as_percent_of_their_mean_size": 16.0}, "B2GP-PLYP-D3(BJ) against ωB97M-V": {"on_each_member's_sign": {"agree": 5, "disagree": 0}, "on_each_pair's_order": {"agree": 9, "disagree": 0, "too_close_to_tell": 1}, "mean_difference": -0.13, "mean_absolute_difference_as_percent_of_the_mean_size": 1.5, "mean_absolute_difference_in_changes_between_members_as_percent_of_their_mean_size": 8.7}, "CCSD(T) against ωB97M-V": {"on_each_member's_sign": {"agree": 5, "disagree": 0}, "on_each_pair's_order": {"agree": 9, "disagree": 0, "too_close_to_tell": 1}, "mean_difference": 0.038, "mean_absolute_difference_as_percent_of_the_mean_size": 0.5, "mean_absolute_difference_in_changes_between_members_as_percent_of_their_mean_size": 7.8}}}, {"quantity": "the threshold at 0 K of dissociative attachment, with the electron on what remains, in eV"}]}